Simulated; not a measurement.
{"material": "amorphous Ta₅₉Nb₂₂Zr₁₀Ga₉ oxide", "family": "optical oxide films and glasses", "design": {"base": "Ta", "second": "Nb", "second_percent": 22, "third": "Zr", "third_percent": 10, "fourth": "Ga", "fourth_percent": 9}, "nominal_atomic_percent": {"Ga": 2.68, "Nb": 6.55, "O": 70.24, "Ta": 17.56, "Zr": 2.98}, "method": "One cell of this glass, which learned potentials quenched from the melt and DFT then relaxed. One cell's values scatter about the glass's. Springs kept the hot anions from pairing. So fast a quench leaves more disorder than a real glass has, and the composition may really crystallise or unmix. VASP then calculated the cells in r²SCAN+rVV10 at one k-point, without spin. A cell counts as relaxed if no force is over 0.15 eV/Å. A learned potential proposes how the ions follow a strain or a field, and directions in which it slides are pinned. That can leave one cell's modulus a fifth too high. The moduli are Voigt's averages, an upper bound. Neighbours are counted within 1.32 times the cation's usual distance to its three nearest anions, and their means are over the cations. The mean bond length averages each kind of bond's median. The formation energy is from the elements' crystals and molecules, whose runs had their own cutoff and k-meshes, with no correction. The electrons' responses are plain r²SCAN's. The spectrum is of independent electrons on a finer mesh, with the empty bands raised by HSE06's shift. Tauc's line is fitted where α is 30,000 to 200,000 per cm, and no gap is given where it ends well below the cells' lowest transitions. The index is at 633 nm, from ε∞ in a finite field, with that spectrum's dispersion.", "check_against_measurements": {"summary": "Against measurements on dense films and bulk glasses of oxides and oxynitrides, this method's mean error, and its root-mean-square error in a change, were: density 1% low and 5% (45 cases); Young's modulus 18% low and 21% (29 cases); index 1% high and 3% (34 cases); dielectric constant κ 3% low and 37% (76 cases); Tauc gap 13% low and 23% (31 cases, and 1 with no value). Over amorphous materials of all sorts, they were 1% high and 2% for 50 bond lengths, and 1% high and 13% for 53 coordination numbers. No formation energy or thermal conductivity was compared.", "properties": {"density": {"bar": "met", "least_change_taken_as_resolved": "12%"}, "Young's modulus": {"bar": "missed, with an error in a change of 21% (23% among films), against a bar of 11% and 64% for predicting no change", "least_change_taken_as_resolved": "26%"}, "refractive index": {"bar": "missed, with an error in a change of 4.1% among films, against a bar of 3.5% and 19% for predicting no change", "least_change_taken_as_resolved": "7%"}, "dielectric constant κ": {"bar": "missed, with an error in a change of 37% (45% among films), against a bar of 15% and 90% for predicting no change", "least_change_taken_as_resolved": "57%"}, "Tauc gap": {"bar": "missed, with an error in a change of 23%, against a bar of 9% and 39% for predicting no change", "least_change_taken_as_resolved": "26%"}, "mean bond length": {"bar": "missed, with an error in a change of 2.7% among films, against a bar of 2% and 22% for predicting no change", "least_change_taken_as_resolved": "4%"}, "mean coordination number": {"bar": "missed, with an error in a change of 13% (15% among films), against a bar of 10% and 69% for predicting no change", "least_change_taken_as_resolved": "17%"}}}, "atoms_in_the_cell": {"Ga": 2, "Nb": 6, "O": 69, "Ta": 18, "Zr": 3}, "density_g_per_cm3": 6.873, "youngs_modulus_gpa": 96.213, "mean_coordination": 5.724, "mean_bond_length_angstrom": 1.983, "formation_energy_ev_per_atom": -2.985, "bulk_modulus_gpa": 81.784, "shear_modulus_gpa": 36.894, "failures": [], "structure_from_the_learned_potential": {"cubic_cell_side_angstrom": 10.983, "positions_angstrom": {"Ga": [[1.066, 4.947, 4.148], [9.549, 3.669, 2.787]], "Nb": [[3.68, 2.775, 5.257], [8.218, 8.856, 6.612], [5.715, 5.144, 9.347], [8.715, 8.86, 9.726], [6.918, 2.955, 6.523], [9.36, 5.76, 9.301]], "O": [[5.09, 10.365, 1.115], [4.044, 1.194, 10.044], [9.705, 8.06, 5.976], [10.635, 0.051, 5.363], [5.007, 6.138, 0.095], [8.38, 2.051, 5.718], [9.992, 5.316, 1.74], [3.494, 2.121, 7.087], [9.806, 5.467, 7.513], [2.35, 7.622, 8.408], [6.018, 9.447, 6.904], [3.998, 8.888, 10.237], [5.523, 3.45, 9.959], [9.334, 9.841, 0.269], [3.695, 10.71, 5.387], [5.833, 1.786, 0.942], [5.244, 7.343, 8.709], [4.172, 6.458, 6.336], [10.301, 2.122, 3.747], [5.271, 3.846, 5.483], [5.631, 8.985, 4.276], [6.889, 8.998, 9.977], [2.733, 1.138, 1.529], [1.625, 8.962, 6.458], [8.84, 6.841, 3.749], [0.964, 6.147, 5.692], [1.411, 0.168, 7.437], [6.067, 0.318, 3.462], [10.878, 8.953, 9.047], [1.502, 2.363, 9.001], [2.79, 7.723, 4.405], [9.674, 3.725, 9.438], [10.719, 8.029, 2.034], [5.642, 6.069, 3.935], [0.004, 5.799, 10.313], [7.547, 5.322, 9.777], [1.423, 3.754, 0.18], [7.647, 4.645, 5.644], [1.099, 3.817, 2.596], [7.731, 3.042, 2.931], [7.906, 10.303, 5.307], [8.644, 9.948, 8.048], [7.701, 8.707, 2.071], [5.258, 4.117, 2.148], [4.304, 2.184, 3.613], [10.194, 2.601, 1.166], [7.404, 5.978, 1.636], [8.003, 1.317, 10.813], [1.988, 10.645, 9.927], [5.049, 7.835, 2.055], [5.849, 1.441, 5.944], [1.386, 9.825, 3.897], [2.565, 4.159, 4.983], [7.251, 7.127, 6.09], [0.211, 0.269, 1.827], [1.516, 6.167, 2.76], [7.151, 2.418, 8.264], [8.668, 0.372, 2.705], [10.536, 0.975, 10.216], [8.582, 7.451, 8.376], [6.066, 4.772, 7.53], [2.218, 6.65, 0.366], [2.507, 9.331, 1.356], [9.021, 7.264, 10.835], [3.688, 5.342, 9.082], [10.205, 4.634, 4.368], [6.06, 0.104, 9.085], [1.925, 1.541, 4.628], [3.707, 10.243, 8.108]], "Ta": [[0.029, 2.746, 10.202], [1.513, 9.415, 8.478], [9.552, 0.57, 0.948], [2.417, 7.215, 6.092], [9.156, 0.787, 4.523], [5.653, 5.967, 1.964], [1.629, 10.786, 5.426], [9.024, 7.212, 1.97], [5.985, 2.393, 2.613], [0.871, 5.321, 1.027], [6.026, 9.397, 2.463], [5.559, 10.58, 5.327], [5.307, 9.271, 8.782], [3.474, 6.956, 9.96], [5.889, 5.848, 5.751], [3.333, 10.739, 0.47], [2.863, 1.146, 8.56], [6.396, 1.66, 9.987]], "Zr": [[1.159, 1.808, 2.651], [1.626, 8.231, 2.687], [9.292, 5.975, 5.607]]}}, "structure_relaxed_by_dft": {"cubic_cell_side_angstrom": 10.88, "positions_angstrom": {"Ga": [[1.057, 4.917, 4.167], [9.364, 3.551, 2.801]], "Nb": [[3.619, 2.884, 5.329], [8.238, 8.792, 6.583], [5.679, 5.139, 9.207], [8.721, 8.824, 9.627], [6.892, 2.895, 6.43], [9.325, 5.665, 9.146]], "O": [[5.094, 10.095, 0.809], [3.997, 1.337, 9.972], [9.694, 8.106, 5.801], [10.546, 10.824, 5.363], [4.825, 6.042, 0.062], [8.435, 2.037, 5.777], [10.0, 5.3, 1.808], [3.599, 2.211, 7.124], [9.955, 5.506, 7.417], [2.246, 7.311, 8.147], [5.954, 9.326, 6.887], [3.455, 8.737, 9.841], [5.654, 3.526, 10.046], [9.287, 9.797, 0.274], [3.687, 10.594, 5.374], [5.696, 1.747, 1.047], [5.095, 7.201, 8.697], [4.203, 6.45, 6.194], [10.289, 2.045, 3.691], [5.304, 3.835, 5.259], [5.634, 8.852, 4.196], [6.876, 8.762, 9.812], [2.948, 0.975, 1.675], [1.731, 8.91, 6.451], [8.687, 6.717, 3.689], [0.795, 6.239, 5.537], [1.441, 0.203, 7.456], [5.847, 0.265, 3.317], [0.107, 8.887, 9.06], [1.358, 2.602, 8.819], [2.744, 7.773, 4.385], [9.264, 3.672, 9.106], [10.552, 8.083, 2.197], [5.759, 6.049, 3.832], [10.876, 5.124, 10.248], [7.456, 5.53, 9.539], [1.381, 3.323, 0.413], [7.665, 4.627, 5.674], [1.279, 3.71, 2.741], [7.548, 2.916, 3.111], [7.768, 10.257, 5.28], [8.665, 9.946, 8.015], [7.599, 8.562, 1.939], [5.104, 4.076, 2.172], [3.988, 2.199, 3.631], [9.702, 2.76, 1.065], [7.356, 5.839, 1.474], [7.817, 1.244, 10.75], [1.921, 10.791, 9.876], [4.916, 7.719, 2.009], [5.834, 1.458, 5.676], [1.507, 10.068, 3.709], [2.555, 4.353, 5.2], [7.252, 7.11, 6.062], [0.311, 0.539, 1.655], [1.54, 6.117, 2.743], [6.873, 2.284, 8.154], [8.628, 0.304, 2.695], [10.323, 1.135, 10.057], [8.658, 7.453, 8.211], [5.945, 4.664, 7.409], [2.066, 6.359, 0.262], [2.492, 9.157, 1.295], [9.228, 7.15, 10.671], [3.596, 5.081, 8.889], [10.092, 4.527, 4.326], [5.967, 0.006, 9.12], [1.873, 1.655, 4.918], [3.719, 10.284, 8.044]], "Ta": [[10.733, 2.922, 10.042], [1.755, 9.295, 8.497], [9.449, 0.677, 0.93], [2.387, 7.092, 6.045], [9.122, 0.767, 4.512], [5.6, 5.874, 1.886], [1.659, 10.696, 5.457], [8.973, 7.095, 1.916], [5.778, 2.336, 2.73], [0.94, 5.024, 1.144], [5.943, 9.26, 2.335], [5.545, 10.433, 5.237], [5.222, 9.184, 8.674], [3.299, 6.674, 9.746], [5.922, 5.809, 5.65], [3.287, 10.598, 0.411], [2.709, 1.33, 8.549], [6.212, 1.64, 9.971]], "Zr": [[1.422, 1.694, 2.783], [1.583, 8.228, 2.729], [9.299, 5.965, 5.529]]}}, "run_times": ["melt and quench on the learned potential PET-MAD-S 1.6 (with VASP's single points, to correct its pressure), 6 runs (97 to 104 atoms): 8,147 to 10,231 s each on 4 vCPUs (AMD EPYC).", "r²SCAN+rVV10 relaxation in VASP, 6 runs (97 to 104 atoms): 655 to 2,256 s each on 16 vCPUs (AMD EPYC, Intel Xeon).", "r²SCAN response to a field in VASP, 4 runs (97 to 104 atoms): 1,702 to 5,662 s each on 16 vCPUs (AMD EPYC, Intel Xeon).", "r²SCAN+rVV10 force constants in VASP, 4 runs (97 to 104 atoms): 807 to 1,338 s each on 16 vCPUs (AMD EPYC, Intel Xeon).", "r²SCAN+rVV10 elastic constants in VASP, 6 runs (97 to 104 atoms): 1,536 to 2,713 s each on 16 vCPUs (AMD EPYC, Intel Xeon).", "HSE06 levels in VASP, 4 runs (97 to 104 atoms): 220 to 402 s each on 16 vCPUs (AMD EPYC).", "r²SCAN optical spectrum in VASP, 4 runs (97 to 104 atoms): 590 to 712 s each on 16 vCPUs (AMD EPYC, Intel Xeon).", "r²SCAN response to a field in VASP (again, by damped steps, as the Born charges had missed their sum rule), 2 runs (98 to 104 atoms): 3,016 to 5,823 s each on 16 vCPUs (AMD EPYC, Intel Xeon)."]}